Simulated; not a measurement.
{"formula": "CuMnCl6", "space_group": "C2/m", "property": "band gap", "method": {"name": "HSE06, without phonons or spin–orbit coupling", "program": "dft", "known_error": "In our tests on 44 magnetic insulators of 3d metals, HSE06 missed the measured gap, mostly an edge of absorption, by 0.7 eV on average, and was usually too wide."}, "notes": ["The least direct gap is taken within one spin.", "HSE06's band edges were sought on its k-mesh, at points where the ground state's bands lie at or near their edges, and where its own levels pointed to a narrower gap. So a place that symmetry doesn't fix is usually taken from those bands, and is only rough.", "HSE06 can hold up moments and open a false gap in a compound that is really a metal, as many with one d electron or a mixed valence are.", "Coordinates of k are in the reciprocal axes of the conventional cell.", "The remaining notes are on the crystal's structure and ground state.", "r²SCAN binds monovalent Cu in halides too weakly against divalent Cu and the metal, by 0.3 to 0.5 eV for each Cu atom in our tests against measurement. So it makes the real CuCl, CuBr and CuI unstable, and halides with less Cu too stable.", "r²SCAN+U+rVV10 can choose the wrong magnetic order, or give one to a crystal that really has none."], "caution": "The crystal's structure or ground state is in some doubt; see the notes after the results.", "structure": {"cell": {"a": 6.117, "b": 10.325, "c": 5.925, "beta": 98.59}, "sites": [["Cu", "2a", 0, 0, 0], ["Mn", "2c", 0, 0, 0.5], ["Cl", "4i", 0.3254, 0, 0.7411], ["Cl", "8j", 0.1307, 0.1524, 0.2695]], "relaxed_in": "r²SCAN+U+rVV10 (U = 1.7 eV on Mn)", "starting_structure": "a calculated one from the Alexandria database"}, "values": {"band_gap_eV": 1.65, "gap_type": "indirect", "valence_top_at": "zone-boundary point k = (0, 0, 0.5)", "conduction_bottom_at": "zone-boundary point k = (0, 1, 0.5)", "least_direct_gap_eV": 1.79, "least_direct_gap_at": "near k = (0, 0.59, 0.5)", "sizes_of_the_largest_moments_within_atomic_spheres_μB": {"Mn": 3.17, "Cu": 0.65, "Cl": 0.13}}, "ground_state": {"method": "r²SCAN+U+rVV10", "program": "dft", "energy_above_hull_meV_per_atom": 68, "band_gap_eV": 0.32, "magnetic_order": "ferrimagnetic", "kind_of_order_is_decided_in_this_method": false}, "notes_on_the_results": {"notes": ["Both edges belong to the majority spin.", "The remaining notes are on the crystal's structure and ground state.", "The magnetic order is undecided, since the lowest states are too close to rank with confidence."]}, "run_times": {"this_property": ["HSE06 single point with band energies (8 atoms, 36 k-points, bands at 8 k-points, spin-polarised): 23 s on 16 vCPUs (Intel Xeon)."]}}